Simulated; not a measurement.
{"formula": "KAsO3", "space_group": "Pbcn", "property": "electric field gradients and quadrupole couplings", "method": {"name": "r²SCAN", "program": "dft", "known_error": "In our tests on 74 crystals, 83 quadrupole couplings of various elements lay typically 10% from the measured ones, and within 25% four times in five, though small ones can be far off."}, "notes": ["The gradients are for atoms at rest. Vzz is the tensor's principal value of largest size. A coupling is the size of eQVzz/h, for the isotope's tabulated quadrupole moment Q (Stone, IAEA, INDC(NDS)-0833, 2021). A site's number counts its element's sites in the structure's order.", "The remaining notes are on the crystal's structure and ground state.", "The gap in r²SCAN is typically 20 to 30% too narrow, by our tests."], "values": {"sites": {"K1": {"Vzz_1e21_V_per_m2": 0.36, "asymmetry": 0.27, "isotope": "39K", "quadrupole_coupling_size_MHz": 0.53, "highest_NQR_line_MHz": 0.268}, "K2": {"Vzz_1e21_V_per_m2": -1.83, "asymmetry": 0.21, "isotope": "39K", "quadrupole_coupling_size_MHz": 2.66, "highest_NQR_line_MHz": 1.34}, "As": {"Vzz_1e21_V_per_m2": -19.9, "asymmetry": 0.51, "Vzz_axis": "at 27° to its shortest bond (to O)", "isotope": "75As", "quadrupole_coupling_size_MHz": 149, "highest_NQR_line_MHz": 77.9}, "O1": {"Vzz_1e21_V_per_m2": 14.4, "asymmetry": 0.13, "isotope": "17O", "quadrupole_coupling_size_MHz": 8.9, "highest_NQR_line_MHz": 2.66}, "O2": {"Vzz_1e21_V_per_m2": 14.5, "asymmetry": 0.13, "isotope": "17O", "quadrupole_coupling_size_MHz": 9.0, "highest_NQR_line_MHz": 2.69}, "O3": {"Vzz_1e21_V_per_m2": 13.6, "asymmetry": 0.66, "isotope": "17O", "quadrupole_coupling_size_MHz": 8.39, "highest_NQR_line_MHz": 2.35}}}, "structure": {"cell": {"a": 11.373, "b": 11.504, "c": 4.904}, "sites": [["K", "4c", 0, 0.1098, 0.25], ["K", "4c", 0, 0.6896, 0.25], ["As", "8d", 0.2304, 0.4114, 0.2192], ["O", "8d", 0.1263, 0.1002, 0.7475], ["O", "8d", 0.1393, 0.3058, 0.2891], ["O", "8d", 0.1865, 0.4582, 0.8895]], "relaxed_in": "r²SCAN", "starting_structure": "a measured one from the Crystallography Open Database"}, "ground_state": {"method": "r²SCAN", "program": "dft", "energy_above_hull_meV_per_atom": 0, "magnetic_order": "none"}, "notes_on_the_results": {"notes": ["By Löwdin's projections, As's p orbital along the axis of Vzz holds 0.66 electrons, and the two across it 0.67 each on average. These counts move charge from anions to cations, so they compare only between sites with like neighbours, and to about 0.03 electron. In our tests an imbalance of under 0.2 electron followed the gradient poorly."]}, "run_times": {"this_property": ["r²SCAN single point with electric field gradients (40 atoms, 72 k-points): 19 s on 16 vCPUs (AMD EPYC).", "r²SCAN single point (40 atoms, 72 k-points): 19 s on 16 vCPUs (AMD EPYC).", "Together these used 10 vCPU-minutes."]}}